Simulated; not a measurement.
{"reaction": "AlH2(NiPr2) → AlH + HNiPr2", "what": "Reductive elimination of H–NiPr2 from (diisopropylamido)dihydridoaluminium, in the gas", "ligands": {"NiPr2": "diisopropylamido"}, "about": "Each species is calculated as one uncharged molecule in vacuum, in its lowest form found, whatever its form in a real solid, liquid or vapour. Molecules are chosen to fill series, and some have never been made.", "series": ["Reductive elimination of H–NiPr2 from MH2(NiPr2), in the gas", "Reductive elimination of H–X from AlH2X, in the gas"], "method": {"program": "The DFT code, in Gaussian basis sets, with all electrons and scalar relativity (X2C).", "structures": "Shapes, conformers and spins were searched with the learned potential OrbMol-v2. The lowest few of each spin were then relaxed in PBE0-D3(BJ), which also gave the harmonic vibrations. That used x2c-TZVPPall on C and H, and the energies' basis on other atoms.", "energies": "Single points on those structures, each with a search for lower electronic states, in x2c-TZVPPall (quadruple zeta from K on) with added diffuse functions, and with no counterpoise correction. Open shells are unrestricted, and so is a singlet where that lowers it. Each species has the spin that is lowest in ωB97M-V, which is the main method. ωB97M(2) is a double hybrid.", "CCSD(T)": "On restricted Hartree–Fock orbitals, in x2c-TZVPPall, plus MP2's change on going to x2c-QZVPPall with added diffuse functions. Hf to Hg instead have cc-pwCVTZ-PP and cc-pwCVQZ-PP, with core potentials. The valence is correlated, with any shells just under it, and the rest is frozen. It isn't extrapolated to a complete basis.", "thermal_terms": "An ideal gas at 1 bar, of rigid rotors with PBE0-D3(BJ)'s unscaled harmonic vibrations. The entropy of modes under about 100 cm⁻¹ is damped by Grimme's formula. Only one conformer counts, so entropies and free energies of floppy molecules are rough. All the methods share these terms, and the spin–orbit shift.", "charges_and_bond_orders": "Intrinsic charges and spin populations come from the DFT code's own form of intrinsic atomic orbitals, and bond orders are Wiberg–Mayer indices in similar orbitals.", "spin_orbit_coupling": "Only degenerate radicals' first-order lowering is counted, from their PBE0 orbitals, or for a free atom from the DFT code's built-in PBE atom."}, "check_against_measurements": "This reaction counts as unchecked, as the check had too few cases like it. On 16 measured enthalpies of reductive elimination (of H2, CH4, SiH4 or a halogen, mostly from groups 13 and 14), ωB97M-V is off by a mean of 11 kJ/mol (3.7%), and passes the marks that were set beforehand.", "check_of_the_search": "Of 139 random reactions that were searched again, with 2.5 times the effort and other random starts, 0 of 263 species and 2 of 32 saddles came out over 4 kJ/mol lower. The largest fall in a barrier was 41 kJ/mol (13%). The reaction enthalpies moved by a mean of 0.1 kJ/mol (0.04%). That leaves out 1 whose repeat hadn't ended.", "doubts": ["Some of these results are doubtful; see the notes after them."], "products_less_reactants": {"enthalpy_at_298_K_kJ_per_mol": {"ωB97M-V": 197.2, "PBE0-D3(BJ)": 202.4, "r²SCAN-D4": 222.2, "ωB97M(2)": 199.6, "CCSD(T)": 200.0}, "agreement": "The 5 values agree on its sign. They span 25 kJ/mol, or 13% of ωB97M-V's.", "its_parts_kJ_per_mol": {"ωB97M-V electronic energy": 193.0, "spin–orbit shift": 0.0, "PBE0-D3(BJ) zero-point energy": 1.2, "heating to 298 K": 3.0}, "PBE0-D3(BJ)_entropy_at_298_K_J_per_mol_K": 152, "ωB97M-V_Gibbs_energy_at_1_bar_kJ_per_mol": {"298 K": 152, "500 K": 121, "700 K": 91}, "D3(BJ)_dispersion's_part_of_PBE0's_value_kJ_per_mol": 12.1}, "barrier": {"path": "One step, in the reactant's spin, in which a hydrogen moves from the centre to the ligand, which leaves. No other mechanism was searched, and one may be faster.", "search": "It's the lowest found in 32 tries with the learned potential OrbMol-v2, refined in PBE0-D3(BJ). Only the potential's own saddle, which lies close by, was followed downhill to both sides.", "check_against_measurements": "This reaction counts as unchecked, as the check had too few cases like it. A check on 9 measured activation energies (of β-hydride elimination from alkyls of B, Al and Ga, and of the decay of SiH4, Si2H6 and GeH4) missed its marks, as only 5 gave a saddle in PBE0. With ωB97M-V added for such saddles, 9 of the same cases give one, and ωB97M-V is off by a mean of 10 kJ/mol (6.3%), and most on Si2H6, whose saddle lies under its products. Its changes between like molecules are 83% off, and too few are clear for a verdict.", "from_the_separate_reactants_to_the_saddle_without_tunnelling": {"enthalpy_at_298_K_kJ_per_mol": {"ωB97M-V": 278.0, "PBE0-D3(BJ)": 257.8, "r²SCAN-D4": 251.3, "ωB97M(2)": 277.0, "CCSD(T)": 264.9}, "agreement": "The 5 values agree on its sign. They span 27 kJ/mol, or 10% of ωB97M-V's.", "its_parts_kJ_per_mol": {"ωB97M-V electronic energy": 284.5, "spin–orbit shift": 0.0, "PBE0-D3(BJ) zero-point energy": -5.5, "heating to 298 K": -0.9}, "PBE0-D3(BJ)_entropy_at_298_K_J_per_mol_K": 0, "ωB97M-V_Gibbs_energy_at_1_bar_kJ_per_mol": {"298 K": 278, "500 K": 278, "700 K": 279}, "D3(BJ)_dispersion's_part_of_PBE0's_value_kJ_per_mol": -1.4}, "saddle_in_PBE0-D3(BJ)": {"imaginary_wavenumber_cm⁻¹": 1408, "breaking": [{"bond": "Al–H", "length_Å": 1.692, "order": 0.59}, {"bond": "Al–N", "length_Å": 1.915, "order": 0.84}], "forming": [{"bond": "N–H", "length_Å": 1.497, "order": 0.35}], "moving_hydrogen's_intrinsic_charge_e": 0.02, "centre's_intrinsic_charge_e": 0.33, "atoms_Å": "Al 0.000 0.000 0.000; H 0.931 0.555 -1.202; H 0.035 -1.592 0.572; C -0.701 -1.445 -3.092; C -0.468 -2.323 -1.872; C 0.980 -2.785 -1.801; N -0.833 -1.598 -0.647; C -2.048 -2.052 0.039; C -3.291 -1.790 -0.795; C -1.970 -3.499 0.502; H -1.748 -1.154 -3.176; H -0.419 -1.978 -4.002; H -0.094 -0.540 -3.025; H -1.102 -3.211 -1.957; H 1.145 -3.434 -0.940; H 1.250 -3.333 -2.705; H 1.646 -1.922 -1.718; H -2.108 -1.419 0.935; H -3.358 -0.738 -1.075; H -3.296 -2.389 -1.709; H -4.184 -2.054 -0.226; H -2.859 -3.754 1.081; H -1.095 -3.651 1.137; H -1.914 -4.200 -0.334"}}, "rates": {"method": "Transition-state theory for this one path, with no tunnelling or recrossing. It's capped where the step or its reverse would outrun the collisions of hard spheres 5 Å across. It's the forward rate alone, in the high-pressure limit, so a small molecule at a reactor's pressure can be far slower, and a surface far faster. The rates aren't checked against measurements, and an error of 10 kJ/mol changes one 8-fold at 300 °C. The methods share their entropies, whose error can be tenfold too, and isn't in the spread.", "200 °C": {"log10_of_the_rate_per_s": {"ωB97M-V": -17.7, "PBE0-D3(BJ)": -15.5, "r²SCAN-D4": -14.8, "ωB97M(2)": -17.6, "CCSD(T)": -16.3}, "spread_across_methods_in_powers_of_ten": 2.9, "in_ωB97M-V": {"set_by": "the saddle", "ΔH_kJ_per_mol": 277, "log10_of_the_prefactor_of_exp(−ΔH/RT)_per_s": 12.9}}, "300 °C": {"log10_of_the_rate_per_s": {"ωB97M-V": -12.3, "PBE0-D3(BJ)": -10.4, "r²SCAN-D4": -9.8, "ωB97M(2)": -12.2, "CCSD(T)": -11.1}, "spread_across_methods_in_powers_of_ten": 2.4, "in_ωB97M-V": {"set_by": "the saddle", "ΔH_kJ_per_mol": 277, "log10_of_the_prefactor_of_exp(−ΔH/RT)_per_s": 12.9}}, "400 °C": {"log10_of_the_rate_per_s": {"ωB97M-V": -8.5, "PBE0-D3(BJ)": -6.9, "r²SCAN-D4": -6.4, "ωB97M(2)": -8.4, "CCSD(T)": -7.5}, "spread_across_methods_in_powers_of_ten": 2.1, "in_ωB97M-V": {"set_by": "the saddle", "ΔH_kJ_per_mol": 276, "log10_of_the_prefactor_of_exp(−ΔH/RT)_per_s": 12.9}}}, "species": [{"species": "AlH2(NiPr2)", "name": "(diisopropylamido)dihydridoaluminium", "formula": "C6H16AlN", "spin": "singlet", "starts_relaxed": {"by the learned potential": 32, "by DFT, until clearly higher": 3}, "in_PBE0-D3(BJ)": {"bonds_to_the_centre": [{"ligand": "H", "count": 2, "distances_Å": {"Al–H": 1.583}, "bond_order": 0.92, "relaxed_force_constant_N_per_m": 211, "ligand's_intrinsic_charge_e": -0.23}, {"ligand": "NiPr2", "count": 1, "distances_Å": {"Al–N": 1.776}, "bond_order": 1.0, "relaxed_force_constant_N_per_m": 378, "ligand's_intrinsic_charge_e": -0.32}], "angles_degrees": {"H–Al–H": [124], "H–Al–N": [116, 120]}, "centre's_charge_e": {"intrinsic": 0.77, "Bader": 2.27}, "dipole_moment_D": 1.3, "highest_filled_level_eV": -6.35, "orbital_gap_eV": 5.55, "zero_point_energy_kJ_per_mol": 548.2, "entropy_at_298_K_J_per_mol_K": 423, "strongest_harmonic_infrared_bands_[cm⁻¹,km/mol]": [[588, 168], [775, 252], [1217, 128], [1924, 341], [3119, 119]], "atoms_Å": "Al 0.000 0.000 0.000; H 1.248 0.586 -0.779; H -0.491 0.543 1.403; C -0.757 -0.994 -3.132; C -0.643 -1.979 -1.976; C 0.724 -2.653 -1.968; N -0.936 -1.341 -0.693; C -2.084 -1.871 0.040; C -3.399 -1.673 -0.706; C -1.897 -3.328 0.451; H -1.747 -0.536 -3.152; H -0.583 -1.488 -4.091; H -0.016 -0.197 -3.028; H -1.391 -2.761 -2.140; H 0.791 -3.379 -1.157; H 0.916 -3.168 -2.912; H 1.513 -1.910 -1.827; H -2.149 -1.284 0.963; H -3.552 -0.619 -0.942; H -3.420 -2.236 -1.643; H -4.240 -2.016 -0.100; H -2.740 -3.667 1.055; H -0.984 -3.447 1.036; H -1.830 -3.986 -0.418"}}, {"species": "AlH", "name": "aluminium monohydride", "formula": "HAl", "spin": "singlet", "spins_tried": ["singlet", "triplet"], "starts_relaxed": {"by the learned potential": 14, "by DFT, until clearly higher": 2}, "in_PBE0-D3(BJ)": {"bonds_to_the_centre": [{"ligand": "H", "count": 1, "distances_Å": {"Al–H": 1.665}, "bond_order": 0.94, "relaxed_force_constant_N_per_m": 153, "ligand's_intrinsic_charge_e": -0.26}], "centre's_charge_e": {"intrinsic": 0.26, "Bader": 0.78}, "dipole_moment_D": 0.12, "highest_filled_level_eV": -5.83, "orbital_gap_eV": 4.01, "zero_point_energy_kJ_per_mol": 9.8, "entropy_at_298_K_J_per_mol_K": 188, "strongest_harmonic_infrared_bands_[cm⁻¹,km/mol]": [[1635, 704]], "atoms_Å": "Al 0.000 0.000 0.000; H -1.273 0.524 0.938"}}, {"species": "HNiPr2", "name": "diisopropylamine", "formula": "C6H15N", "smiles": "CC(C)NC(C)C", "spin": "singlet"}], "notes_on_the_results": {"doubts": ["The DFT code warned of the saddle in ωB97M-V (changed spin), so that method's value is less sure.", "The DFT code warned of the saddle in ωB97M(2) (changed spin), so that method's value is less sure.", "The DFT code warned of the saddle in r²SCAN-D4 (changed spin, unstable start), so that method's value is less sure."]}, "run_times": ["search over shapes, conformers and spins, with the learned potential OrbMol-v2, 3 runs (2 to 24 atoms): 13 to 162 s each on 4 vCPUs (AMD EPYC, Intel Xeon).", "PBE0-D3(BJ) relaxations and vibrations, in the DFT code, 2 runs (22 to 24 atoms): 46 to 232 s each on 8 vCPUs (AMD EPYC).", "single points in four functionals, with PBE0's charges and bond orders, in the DFT code, 3 runs (22 to 24 atoms): 59 to 240 s each on 8 vCPUs (AMD EPYC).", "PBE0-D3(BJ) relaxations and vibrations, in the DFT code (2 atoms): 14 s on 4 vCPUs (AMD EPYC).", "single points in four functionals, with PBE0's charges and bond orders, in the DFT code (2 atoms): 17 s on 4 vCPUs (AMD EPYC).", "CCSD(T) in a triple-zeta basis, and MP2 in a quadruple-zeta one, in the DFT code, 2 runs (24 atoms): 406 to 427 s each on 32 vCPUs (Intel Xeon).", "CCSD(T) in a triple-zeta basis, and MP2 in a quadruple-zeta one, in the DFT code (2 atoms): 6 s on 4 vCPUs (AMD EPYC).", "CCSD(T) in a triple-zeta basis, and MP2 in a quadruple-zeta one, in the DFT code (22 atoms): 198 s on 16 vCPUs (AMD EPYC).", "search for the saddle point, with the learned potential OrbMol-v2 (24 atoms): 463 s on 4 vCPUs (AMD EPYC).", "PBE0-D3(BJ) saddle search and vibrations, in the DFT code (24 atoms): 332 s on 8 vCPUs (AMD EPYC)."]}